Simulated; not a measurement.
{"formula": "Cr2Te2IBr", "space_group": "Pmm2", "property": "band gap", "method": {"name": "HSE06, without phonons or spin–orbit coupling", "program": "dft", "known_error": "In our tests HSE06 left no gap in two magnets that are measured to have one of about 1 eV or more."}, "notes": ["The calculation keeps the crystal's symmetry, so it could miss a gap that needs orbitals or charges to order, or atoms to pair.", "The remaining notes are on the crystal's structure and ground state.", "Without a U, r²SCAN+rVV10 can turn an insulating oxide or halide with moments into a metal.", "r²SCAN+rVV10 can give a metal moments that are too large, or that the real one lacks, and can choose the wrong order.", "r²SCAN's large moments on Cr made several metals' volumes over 5% too large in our tests."], "caution": "The crystal's structure or ground state is in some doubt; see the notes after the results.", "structure": {"cell": {"a": 3.829, "b": 5.47, "c": 8.085}, "sites": [["Cr", "1a", 0, 0, 0], ["Cr", "1d", 0.5, 0.5, 0.2906], ["Te", "1b", 0, 0.5, 0.0525], ["Te", "1c", 0.5, 0, 0.2393], ["I", "1b", 0, 0.5, 0.5278], ["Br", "1c", 0.5, 0, 0.7911]], "relaxed_in": "r²SCAN+rVV10", "starting_structure": "a calculated one, made by putting other elements into a structure from the Materials Project or the Crystallography Open Database and relaxing it with the learned potential PET-OMat"}, "values": {"band_gap_eV": 0.0}, "ground_state": {"method": "r²SCAN+rVV10", "program": "dft", "energy_above_hull_meV_per_atom": 24, "band_gap_eV": 0.0, "band_gap_with_spin_orbit_eV": 0.0, "magnetic_order": "ferromagnetic", "kind_of_order_is_decided_in_this_method": false}, "notes_on_the_results": {"notes": ["The valence and conduction bands overlap, by at least 0.17 eV.", "It isn't counted as a half-metal in HSE06: the minority spin has a gap of 1.83 eV, but the Fermi level lies at or beyond its lower edge.", "The remaining notes are on the crystal's structure and ground state.", "The crystal's relaxation moved far from the starting structure.", "The magnetic order is undecided, since the lowest states are too close to rank with confidence."]}, "run_times": {"this_property": ["HSE06 single point with band energies, 2 runs (6 atoms, 108 k-points, bands at 7 k-points, spin-polarised): 59 to 66 s each on 16 vCPUs.", "PBEsol+U single point, 2 runs (6 atoms, 18 k-points, spin-polarised): 7 to 11 s each on 4 vCPUs (Intel Xeon).", "PBEsol+U search for the lowest filling of the orbitals (6 atoms, 18 k-points, spin-polarised, light settings): 11 s on 4 vCPUs (Intel Xeon).", "Together these used 35 vCPU-minutes."]}}